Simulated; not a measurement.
{"formula": "C8H18O4S4", "space_group": "C2/c", "property": "relaxed structure and formation energy", "method": {"name": "r²SCAN+rVV10", "program": "dft", "known_error": "On molecular and organic crystals with hydrogen in our tests, none with a Hubbard U, it put 14 formation energies 0.1 eV per atom below their measured enthalpies, and made volumes 5% too small, on average. Its competing phases and elements may have used any of our builds. Put on one zero, their energies agreed within 0.13 meV per atom in nine of ten, but about one magnetic run in fifty ended in another state."}, "notes": ["The hull is built from a list of measured and predicted phases of these elements, in the same method. Most of those were relaxed by a learned potential and then loosely by DFT, which in a few left the potential's cell as it was.", "The formation energy leaves out zero-point energy, which matters with so much hydrogen.", "The cohesive energy is relative to free atoms, and not to free molecules.", "An organic compound can lie far above the hull and still keep, since its bonds change only over high barriers.", "The groups are judged by their atoms' distances, and leave out bonds to metals.", "A label such as C1 counts that element's sites, in the structure's order.", "The formation energy is relative to graphite, H₂ molecules, O₂ molecules and orthorhombic S₈.", "Our list of phases has no other structure of this formula, so none was compared.", "In a crystal of molecules, the gap in r²SCAN+rVV10 was typically 35 to 45% narrower than by G₀W₀ in our tests."], "values": {"formation_energy_eV_per_atom": -0.344, "energy_above_hull_meV_per_atom": 127, "cohesive_energy_eV_per_atom": 4.09, "band_gap_eV": 4.25, "gap_is_direct": false, "least_direct_gap_eV": 4.31, "density_g_per_cm3": 1.54, "volume_Å3_per_atom": 9.75, "magnetic_order": "none", "covalent_groups_of_non_metals_per_formula_unit": {"C8H18O4S4": 1}, "dimensions_of_bonding": 0, "is_polar": false, "nearest_neighbours_Å": {"C–H": 1.09, "O–S": 1.44, "C–C": 1.52, "S–S": 2.0}, "neighbours": {"C1, C3 and C4": "3 H at 1.09 Å and 1 C at 1.52 to 1.53 Å", "C2": "3 C (2 at 1.52 and 1 at 1.53 Å) and 1 S at 1.83 Å", "H1, H2, H3, H4, H5, H6, H7, H8 and H9": "1 C at 1.09 Å", "O1 and O2": "1 S at 1.44 to 1.45 Å", "S1": "2 O at 1.44 and 1.45 Å (120° apart), 1 C at 1.83 Å and 1 S at 2.16 Å", "S2": "2 S at 2.00 and 2.16 Å (104° apart)"}, "lowest_mixture_of_other_formulas": [{"formula": "CH4", "space_group": "I-43m", "share_of_atoms": 0.368, "formation_energy_eV_per_atom": -0.258, "structure_is_from": "the Materials Project"}, {"formula": "H2O", "space_group": "R-3", "share_of_atoms": 0.353, "formation_energy_eV_per_atom": -1.067, "structure_is_from": "the Materials Project"}, {"formula": "C", "share_of_atoms": 0.162}, {"formula": "S", "share_of_atoms": 0.118}], "energy_above_that_mixture_meV_per_atom": 127}, "structure": {"cell": {"a": 12.172, "b": 5.571, "c": 19.795, "beta": 99.08}, "sites": [["C", "8f", 0.0904, 0.144, 0.0631], ["C", "8f", 0.1459, 0.332, 0.1127], ["C", "8f", 0.2046, 0.4766, 0.5759], ["C", "8f", 0.2244, 0.2211, 0.1718], ["H", "8f", 0.0369, 0.2261, 0.02], ["H", "8f", 0.043, 0.0149, 0.0884], ["H", "8f", 0.1561, 0.0453, 0.0434], ["H", "8f", 0.1501, 0.4056, 0.5313], ["H", "8f", 0.1847, 0.0735, 0.195], ["H", "8f", 0.2042, 0.3511, 0.8486], ["H", "8f", 0.2359, 0.3301, 0.6102], ["H", "8f", 0.2244, 0.064, 0.9413], ["H", "8f", 0.2552, 0.3529, 0.2108], ["O", "8f", 0.0502, 0.4374, 0.9072], ["O", "8f", 0.0876, 0.3277, 0.6959], ["S", "8f", 0.0368, 0.494, 0.1482], ["S", "8f", 0.0444, 0.228, 0.2971]], "relaxed_in": "r²SCAN+rVV10", "before_relaxation": {"source": "a measured one from the Crystallography Open Database", "space_group": "C2/c", "cell": {"a": 12.392, "b": 5.694, "c": 19.951, "beta": 98.13}, "sites": [["C", "8f", 0.0886, 0.1542, 0.0643], ["C", "8f", 0.1441, 0.3365, 0.1133], ["C", "8f", 0.2025, 0.4765, 0.5764], ["C", "8f", 0.2216, 0.2263, 0.1709], ["H", "8f", 0.0418, 0.2234, 0.0207], ["H", "8f", 0.045, 0.0474, 0.0844], ["H", "8f", 0.1439, 0.0784, 0.0468], ["H", "8f", 0.157, 0.4112, 0.5422], ["H", "8f", 0.1849, 0.1095, 0.1934], ["H", "8f", 0.2164, 0.336, 0.8499], ["H", "8f", 0.2331, 0.3595, 0.6062], ["H", "8f", 0.2396, 0.0433, 0.94], ["H", "8f", 0.2464, 0.3346, 0.2058], ["O", "8f", 0.0456, 0.4337, 0.904], ["O", "8f", 0.0888, 0.3318, 0.6968], ["S", "8f", 0.0386, 0.4964, 0.1498], ["S", "8f", 0.0428, 0.2414, 0.2969]]}}, "measured": ["Measured at 153 K: a = 12.392 Å, b = 5.694 Å, c = 19.951 Å and β = 98.13° (Freeman et al., Acta Crystallographica C, 1995; COD 2003344). The relaxed volume is 4.9% smaller. In the measured cell, the relaxed fractional coordinates put every atom but H within 0.09 Å of its measured place, and every H within 0.26 Å. A measured place of H is often rough, above all where it was found with X-rays, which hardly see H and put it too near the atom that it is bonded to."], "notes_on_the_results": {"notes": ["DFT reaches this structure both by itself and after a learned potential has taken the relaxation's first steps. No distortion of lower symmetry was looked for, except any that an order of spins or orbitals brings, so the crystal may be unstable against one.", "The strongest bonds, judged by their lengths, form separate C₈H₁₈O₄S₄ groups, and the shortest contact between those is H–H at 2.26 Å. Between atoms other than H it is C–O at 3.21 Å.", "No moments survive from a start with parallel spins.", "The band gap is indirect, from the zone-boundary point k = (0.5, 0.5, −0.5) to a point near k = (0.75, 0, −0.25). The least direct gap lies at a point near k = (0, 0.56, 0). Here k is in the reciprocal axes of the conventional cell."]}, "run_times": {"relaxation_and_ground_state": ["The learned potential PET-MAD, first guess at the structure, which DFT may not use (68 atoms): 33 s on 4 vCPUs (AMD EPYC).", "r²SCAN+rVV10 single point, 2 runs (68 atoms, 15 k-points, spin-polarised): 12 to 14 s each on 16 vCPUs (AMD EPYC).", "r²SCAN+rVV10 relaxation, 3 runs (68 atoms): from 15 s (60 k-points, 2 steps) to 27 s (15 k-points, 13 steps) on 16 vCPUs (AMD EPYC), summing to 61 s.", "r²SCAN+rVV10 single point with band energies, 2 runs (68 atoms, 15 k-points): 14 s (bands at 37 k-points) and 24 s (bands at 55 k-points) on 16 vCPUs (AMD EPYC).", "Together these used 36 vCPU-minutes."]}}